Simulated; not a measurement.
{"formula": "Ga2TeS4", "space_group": "I4/m", "property": "orbital make-up of the electronic states", "method": {"name": "r²SCAN+rVV10, with Löwdin's projections of the states", "program": "our DFT code", "known_error": "In our tests on 61 crystals, our DFT code and VASP agreed within 0.05 eV on a centre and 1 point on a share nine times in ten, but another choice of orbitals often changes a share by 10 to 60% of itself, and typically moves a centre by 0.1 eV, or by 0.3 for an early metal's d and 0.7 for a metal's p."}, "notes": ["Our DFT code projects the states on free atoms' orbitals, made orthogonal by Löwdin's method, and our own script averages over energy, so counts and shares are approximate.", "A shell's centre is the mean energy of the middle 80% of its filled states, over all its element's atoms, and its marks are the means around their 10% and 90% points. Its count includes its share of the bonds, so a formally empty shell has one too.", "Energies are from the valence-band top, and states are counted down to −17 eV. A shell may have gaps between its marks, so its centre is a mean and needn't be a level. Weight in a distant band can pull a mark far out, and the centre too.", "The shares of the highest filled and the lowest empty state are means over any states that are degenerate with them. Those within 0.3 eV can differ, since a flatter band nearby can outweigh that state.", "The rest of the states lies in shells that aren't named, such as most elements' outer s, or in no orbital, as between the atoms.", "These states are calculated without spin–orbit coupling, which would split Te 5p.", "The remaining notes are on the crystal's structure and ground state.", "The gap in r²SCAN+rVV10 is typically 20 to 30% too narrow, by our tests."], "values": {"filled_shells": {"Ga 4s": {"electrons_per_atom": 1.0, "centre_eV": -7.72, "lower_mark_eV": -14.3, "upper_mark_eV": -4.0}, "Ga 4p": {"electrons_per_atom": 1.7, "centre_eV": null, "lower_mark_eV": null, "upper_mark_eV": -2.2}, "Te 5s": {"electrons_per_atom": 2.0, "centre_eV": -10.04, "lower_mark_eV": -13.6, "upper_mark_eV": -2.8}, "Te 5p": {"electrons_per_atom": 3.6, "centre_eV": -2.42, "lower_mark_eV": -7.2, "upper_mark_eV": -0.3}, "S 3p": {"electrons_per_atom": 4.5, "centre_eV": -3.06, "lower_mark_eV": -6.1, "upper_mark_eV": -1.2}}, "shares_within_0.3_eV_of_the_valence_band_top_percent": {"Te 5p": 69, "S 3p": 23, "Ga 4s": 2, "Ga 4p": 2, "Te 5s": 2, "the rest": 2}, "shares_within_0.3_eV_of_the_conduction_band_bottom_percent": {"Te 5p": 47, "S 3p": 23, "Ga 4p": 13, "Ga 4s": 2, "the rest": 14}, "shares_of_the_highest_filled_state_percent": {"Te 5p": 62, "S 3p": 31, "Te 5s": 3, "Ga 4s": 3, "Ga 4p": 1, "the rest": 1}, "shares_of_the_lowest_empty_state_percent": {"Te 5p": 43, "S 3p": 17, "Ga 4p": 15, "Ga 4s": 8, "the rest": 18}}, "structure": {"cell": {"a": 7.246, "c": 6.138}, "sites": [["Ga", "4d", 0, 0.5, 0.25], ["Te", "2a", 0, 0, 0], ["S", "8h", 0.1662, 0.333, 0]], "relaxed_in": "r²SCAN+rVV10", "starting_structure": "a calculated one from the Alexandria database"}, "ground_state": {"method": "r²SCAN+rVV10", "program": "our DFT code", "energy_above_hull_meV_per_atom": 8, "magnetic_order": "none"}, "notes_on_the_results": {"notes": ["Part of Ga 4p lies far down, among the s bands, which pull its lower mark down to −13.9 eV, and can pull its centre too, which comes out at −6.93 eV, so neither is given as a value."]}, "run_times": {"this_property": ["Our DFT code, r²SCAN+rVV10 single point with density of states (7 atoms, 6×6×6 k-mesh, 12×12×12 k-mesh for the density of states): 23 s on 16 vCPUs (AMD EPYC)."]}}